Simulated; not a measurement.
{"fragment": "PH3", "formula": "PH3", "face": "PtSi(011)", "about": "Part of a network of reactions for the thermal atomic layer deposition of PtSi on itself. The slab was cut from the crystal at rev-vdW-DF2's lattice (a = 5.657, b = 3.626, c = 5.967 Å), and is 8.2 Å thick, with its lowest 50% of atoms held and Si outermost. In rev-vdW-DF2 it had the lowest surface energy of 37 endings of 9 low-index faces that aren't polar, each in its smallest cell, at chemical potentials midway between those of the film's equilibria with its two neighbouring solids. In rev-vdW-DF2's tests of this slab with Cl, CO and an adatom, a finer k-mesh than the energies' moved an energy of adsorption by up to 0.02 eV (1.4%), and more held layers by 0.11 eV (9.7%), where the percentages are of those energies' mean size.", "method": "Plane-wave PAW DFT. rev-vdW-DF2 made the structures and vibrations, from starts that learned potentials proposed, and r²SCAN+rVV10, optB88-vdW and RPBE are single points on those structures. optB88-vdW is close kin to rev-vdW-DF2, so their agreement shows little, and RPBE has no dispersion, so it binds large fragments too weakly. A star marks what is adsorbed. Each fragment is alone in its cell on a clean face, where a film that grows is crowded and rough. Energies are electronic, with no zero-point energy unless they say so. The slab is Pt48Si48, with its lowest 48 atoms held, in a cell of 1.58 nm² by 25 Å, with a dipole correction. Its k-mesh is 2×2 shifted for structures and 2×2 shifted for energies, which are extrapolated from a Gaussian smearing of 0.2 eV. Each energy had a search for lower electronic states. rev-vdW-DF2's also tested for a magnet, and the other methods have spin only where it found one. Free molecules and solids were relaxed in rev-vdW-DF2 too, in cells and meshes of their own, and each method has one cutoff for them and the slab. Atoms count as bonded within 1.22 times the sum of their covalent radii plus 0.1 Å, and hollows of different stacking aren't told apart. Wavenumbers are with the slab held still, so by the reduced mass the stretch of a bond to one of its atoms is too low, by up to about half where that atom is much the lighter.", "search": "The learned potential PET-MAD relaxed 32 starts, which were made by docking it at random sites. It then tried 16 changes to the lowest. Another learned potential relaxed 96 more starts. DFT relaxed 2 of the proposed structures.", "known_errors": ["Against 9 binding energies of H, O and small molecules on Ru, Rh and Ir, derived from measurements, the mean absolute error was 0.33 eV (29% of the mean size) in rev-vdW-DF2, 0.49 (43%) in r²SCAN+rVV10, 0.33 (29%) in optB88-vdW and 0.29 (25%) in RPBE. In rev-vdW-DF2, all of them were too strong. RPBE's error is mostly that of NH₃ and two alkanes, which it binds too weakly or not at all. In rev-vdW-DF2, 7 differences between them of over 0.2 eV (0.61 on average) were 25% off, and 100% had the right sign. So rev-vdW-DF2 missed our pass mark (0.2 eV and 25%, with differences under 50% off and 85% right in sign). Trends between faces are barely tested. No measured case had a halogen, a precursor or a large ligand, or was on Mo or a compound.", "A random 75 early fragments were searched again, about three times as hard and from another seed. In rev-vdW-DF2 that found a state over 0.1 eV lower (3% of a mean formation energy) in 6 of them, by at most 0.8 eV. The larger ones among them had had about 50 to 65 starts on PET-MAD, where later ones have 112."], "adsorption_energy_eV": {"reaction": "PH3(g) → PH3*", "rev-vdW-DF2": -0.77, "r²SCAN+rVV10": -1.0, "optB88-vdW": -0.75, "RPBE": -0.32, "range": "0.68 eV, 96% of their mean size (0.25 eV without RPBE)", "signs": "agree"}, "desorption": {"about": "Whole, by detailed balance with an ideal gas, assuming that every collision sticks with no barrier, on 15 sites a nm². It may react sooner. The adsorbate's atoms vibrate harmonically on a rigid slab, with imaginary modes and those under 50 cm⁻¹ raised to that, which understates the entropy of what is loosely bound.", "°C": [200, 300, 400], "rev-vdW-DF2_zero_point_change_on_adsorbing_eV": 0.08, "free_energy_of_adsorption_at_10_Pa_eV": {"rev-vdW-DF2": [0.38, 0.61, 0.83], "r²SCAN+rVV10": [0.16, 0.38, 0.6], "optB88-vdW": [0.41, 0.63, 0.85], "RPBE": [0.84, 1.06, 1.28]}, "log10_rate_constant_per_s": {"rev-vdW-DF2": [8.2, 9.4, 10.3], "r²SCAN+rVV10": [5.8, 7.5, 8.6], "optB88-vdW": [8.5, 9.7, 10.4], "RPBE": [13.1, 13.4, 13.6], "range": [7.3, 5.9, 5.0], "range_without_RPBE": [2.7, 2.2, 1.8]}}, "in_rev-vdW-DF2": {"bonded": "P to 1 Si", "bonds_to_the_slab_Å": {"P1–Si(s)": [2.29]}, "own_bonds_Å": {"P1–H2": 1.42, "P1–H3": 1.42, "P1–H4": 1.42}, "bader_charge_e": 0.02, "bader_charges_e": {"P1": 1.27, "H2": -0.42, "H3": -0.42, "H4": -0.41}, "work_function_eV": {"clean": 5.07, "with_it": 4.36}, "largest_move_of_a_slab_atom_Å": 0.22, "wavenumbers_cm-1": "51 56 184 236 441 453 920 1022 1029 2341 2364 2374", "poses_and_their_eV_above_it_on_the_structures_mesh": [["P to 1 Si", 0.0], ["P to 1 Pt", 0.03]], "structure_Å": "P1 0.00 0.00 1.92; H2 0.36 1.16 2.65; H3 -0.89 -0.67 2.80; H4 1.17 -0.80 1.98; Si(s) -0.74 0.36 -0.22"}, "run_times": ["a search for a fragment's poses with the learned potential PET-MAD (100 atoms): 165 s on 16 vCPUs (AMD EPYC).", "relaxations with a learned potential, and not DFT (100 atoms): 10 s on one shared H100.", "rev-vdW-DF2 relaxation of a slab, 3 runs (96 to 100 atoms): 43 to 205 s each on 16 vCPUs (AMD EPYC, Intel Xeon).", "rev-vdW-DF2 single point on a slab, with a search for lower electronic states, 4 runs (96 to 100 atoms): 25 to 513 s each on 16 vCPUs (AMD EPYC, Intel Xeon).", "r²SCAN+rVV10 single point on a slab, with a search for lower electronic states, 2 runs (96 to 100 atoms): 137 to 173 s each on 16 vCPUs (AMD EPYC).", "optB88-vdW single point on a slab, with a search for lower electronic states, 2 runs (96 to 100 atoms): 36 to 42 s each on 16 vCPUs (AMD EPYC).", "RPBE single point on a slab, with a search for lower electronic states, 2 runs (96 to 100 atoms): 25 to 35 s each on 16 vCPUs (AMD EPYC).", "rev-vdW-DF2 force constants of an adsorbate by finite differences in the DFT code (100 atoms): 399 s on 16 vCPUs (AMD EPYC)."]}